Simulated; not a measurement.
{"formula": "Ba2GaRuO6", "space_group": "Fm-3m", "property": "relaxed structure and formation energy", "method": {"name": "r²SCAN", "program": "dft", "known_error": "On oxides and halides in our tests, it missed measured formation enthalpies by 0.07 eV per atom and volumes by 1% on average. Its competing phases and elements may have used any of our builds. Put on one zero, their energies agreed within 0.13 meV per atom in nine of ten, but about one magnetic run in fifty ended in another state."}, "notes": ["A learned potential took the relaxation's first steps, and DFT finished it. No distortion of lower symmetry was looked for, except any that an order of spins or orbitals brings, so the crystal may be unstable against one.", "The hull is built from a list of measured and predicted phases of these elements, in the same method. Most of those were relaxed by a learned potential and then loosely by DFT, which in a few left the potential's cell as it was.", "In our tests the cohesive energies of 22 transition metals missed by 0.4 eV per atom on average, and a compound carries its elements' errors in proportion.", "The formation energy is relative to bcc Ba, α-Ga, hcp Ru and O₂ molecules.", "Our list of phases has no other structure of this formula, so none was compared.", "Its gap is called direct or indirect in the zone of the magnetic cell, which is twice as large as the crystal's primitive cell and folds its bands.", "The calculation leaves out spin–orbit coupling, which is strong on Ru, and can change or remove the moments, and with them the order and any gap.", "r²SCAN can choose the wrong magnetic order, or give one to a crystal that really has none."], "caution": "Some of these results are doubtful; see the notes after them.", "values": {"formation_energy_eV_per_atom": -2.245, "energy_above_hull_meV_per_atom": 8, "cohesive_energy_eV_per_atom": 5.27, "band_gap_eV": 0.97, "gap_is_direct": false, "least_direct_gap_eV": 1.14, "density_g_per_cm3": 7.07, "volume_Å3_per_atom": 12.72, "magnetic_order": "antiferromagnetic", "kind_of_order_is_decided_in_this_method": true, "net_moment_μB_per_formula_unit": 0.0, "dimensions_of_bonding": 3, "is_polar": false, "nearest_neighbours_Å": {"Ru–O": 1.98, "Ga–O": 2.02, "Ba–O": 2.82}, "neighbours": {"Ba": "12 O at 2.82 Å [BaO₁₂ cuboctahedron]", "Ga": "6 O at 2.02 Å [GaO₆ octahedron]", "Ru": "6 O at 1.98 Å [RuO₆ octahedron]", "O": "1 Ru at 1.98 Å, 1 Ga at 2.02 Å (Ru–O–Ga 180°) and 4 Ba at 2.82 Å"}, "shortest_distances_of_other_pairs_Å": {"Ba–Ga": 3.46, "Ba–Ru": 3.46, "Ba–Ba": 3.99, "Ga–Ru": 3.99}, "lowest_mixture_of_other_formulas": [{"formula": "BaGa2O4", "space_group": "Cmc2_1", "share_of_atoms": 0.35, "formation_energy_eV_per_atom": -2.454, "structure_is_by_analogy": true}, {"formula": "Ba5Ru3O12", "space_group": "Pnma", "share_of_atoms": 0.333, "formation_energy_eV_per_atom": -2.221, "structure_is_by_analogy": true}, {"formula": "Ba4Ru3O12", "space_group": "R-3m", "share_of_atoms": 0.317, "formation_energy_eV_per_atom": -2.063, "structure_is_from": "our own calculations"}], "energy_above_that_mixture_meV_per_atom": 8}, "structure": {"cell": {"a": 7.984}, "sites": [["Ba", "8c", 0.25, 0.25, 0.25], ["Ga", "4a", 0, 0, 0], ["Ru", "4b", 0.5, 0.5, 0.5], ["O", "24e", 0.2524, 0, 0]], "relaxed_in": "r²SCAN", "before_relaxation": {"source": "a calculated one from the Alexandria database", "space_group": "Fm-3m", "cell": {"a": 8.095}, "sites": [["Ba", "8c", 0.25, 0.25, 0.25], ["Ga", "4a", 0, 0, 0], ["Ru", "4b", 0.5, 0.5, 0.5], ["O", "24e", 0.2522, 0, 0]]}}, "notes_on_the_results": {"notes": ["Through its 12 O, Ba shares faces with 6 Ba, 4 Ga and 4 Ru, and corners with 12 Ba. Through its 6 O, Ga shares faces with 8 Ba, and corners with 6 Ru. Through its 6 O, Ru shares faces with 8 Ba, and corners with 6 Ga.", "Without a U, the gap in r²SCAN of a compound with moments on an open d shell can be several times too narrow."]}, "run_times": {"relaxation_and_ground_state": ["The learned potential PET-MAD, first guess at the structure, which DFT may not use (10 atoms): 13 s on 4 vCPUs (AMD EPYC).", "r²SCAN single point, 9 runs: from 6 s (10 atoms, 5×5×5 k-mesh, light settings) to 21 s (20 atoms, 108 k-points, spin-polarised, light settings) on 4 vCPUs (AMD EPYC), summing to 1.8 min.", "r²SCAN single point (20 atoms, 150 k-points, spin-polarised): 9 s on 16 vCPUs (AMD EPYC).", "r²SCAN relaxation (10 atoms, 5×5×5 k-mesh, spin-polarised, 5 steps): 16 s on 4 vCPUs (AMD EPYC).", "r²SCAN single point with band energies, 3 runs (20 atoms, 150 k-points, spin-polarised): from 11 s (bands at 6 k-points) to 22 s (bands at 80 k-points) on 16 vCPUs (AMD EPYC), summing to 46 s.", "Together these used 24 vCPU-minutes."]}}